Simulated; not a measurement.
{"formula": "Sr2CaPd2", "space_group": "Immm", "property": "Bader charges", "method": {"name": "r²SCAN, with Bader's analysis of the density", "program": "our DFT code", "known_error": "In our tests on over 100 crystals, our DFT code's and VASP's mean charges of an element differed by 0.01 e in the median, and by about 0.3 e at most, in perchlorates, where our DFT code's match a calculation with all the electrons."}, "notes": ["A Bader charge is not an oxidation state: in a salt it's usually smaller, and in an alloy it also counts how the atoms share the space.", "Our own script averages the atoms' charges, and gives any maximum of the density on a bond between two like atoms of a non-metal or metalloid to those atoms.", "Electrons between the atoms, as in an electride, count as an atom's unless the density has a maximum there."], "structure": {"cell": {"a": 4.292, "b": 6.839, "c": 10.003}, "sites": [["Sr", "4i", 0, 0, 0.3083], ["Ca", "2b", 0, 0.5, 0.5], ["Pd", "4g", 0, 0.2967, 0]], "relaxed_in": "r²SCAN", "starting_structure": "a calculated one from the Alexandria database"}, "values": {"mean_charges_e": {"Sr": 1.23, "Ca": 1.18, "Pd": -1.82}, "mean_basin_volumes_Å3": {"Sr": 23.1, "Ca": 18.2, "Pd": 41.2}}, "ground_state": {"method": "r²SCAN", "program": "our DFT code", "energy_above_hull_meV_per_atom": 42, "magnetic_order": "none"}, "run_times": {"this_property": ["Our DFT code, r²SCAN single point with Bader charges (5 atoms, 576 k-points): 18 s on 4 vCPUs (AMD EPYC)."]}}